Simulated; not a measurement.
{"fragment": "Ir(cyclo[CH2CHCHCHCHCH])", "formula": "IrC6H7", "face": "Ir(111)", "about": "Part of a network of reactions for the thermal atomic layer deposition of Ir on itself. The slab was cut from the crystal at rev-vdW-DF2's lattice (a = 3.859 Å), and is 11.1 Å thick, with its lowest 67% of atoms held. In rev-vdW-DF2's tests of this slab with Cl, CO and an adatom, a finer k-mesh than the energies' moved an energy of adsorption by up to 0.02 eV (1.0%), a wider cell (where the site was the same) by 0.05 eV (2.3%), and more held layers by 0.06 eV (2.9%), where the percentages are of those energies' mean size.", "method": "Plane-wave PAW DFT. rev-vdW-DF2 made the structures and vibrations, from starts that learned potentials proposed, and r²SCAN+rVV10, optB88-vdW and RPBE are single points on those structures. optB88-vdW is close kin to rev-vdW-DF2, so their agreement shows little, and RPBE has no dispersion, so it binds large fragments too weakly. A star marks what is adsorbed. Each fragment is alone in its cell on a clean face, where a film that grows is crowded and rough. Energies are electronic, with no zero-point energy unless they say so. The slab is Ir96, with its lowest 64 atoms held, in a cell of 1.03 nm² by 30 Å, with a dipole correction. Its k-mesh is 2×2 shifted for structures and 3×3 shifted for energies, which are extrapolated from a Gaussian smearing of 0.2 eV. Each energy had a search for lower electronic states. rev-vdW-DF2's also tested for a magnet, and the other methods have spin only where it found one. Free molecules and solids were relaxed in rev-vdW-DF2 too, in cells and meshes of their own, and each method has one cutoff for them and the slab. Atoms count as bonded within 1.22 times the sum of their covalent radii plus 0.1 Å, and hollows of different stacking aren't told apart. Wavenumbers are with the slab held still, so by the reduced mass the stretch of a bond to one of its atoms is too low, by up to about half where that atom is much the lighter.", "search": "The learned potential PET-MAD relaxed 64 starts, which were made by docking it at random sites. It then tried 32 changes to the lowest. Another learned potential relaxed 96 more starts. DFT relaxed 5 of the proposed structures.", "known_errors": ["Against 9 binding energies of H, O and small molecules on Ru, Rh and Ir, derived from measurements, the mean absolute error was 0.33 eV (29% of the mean size) in rev-vdW-DF2, 0.49 (43%) in r²SCAN+rVV10, 0.33 (29%) in optB88-vdW and 0.29 (25%) in RPBE. In rev-vdW-DF2, all of them were too strong. RPBE's error is mostly that of NH₃ and two alkanes, which it binds too weakly or not at all. In rev-vdW-DF2, 7 differences between them of over 0.2 eV (0.61 on average) were 25% off, and 100% had the right sign. So rev-vdW-DF2 missed our pass mark (0.2 eV and 25%, with differences under 50% off and 85% right in sign). Trends between faces are barely tested. No measured case had a halogen, a precursor or a large ligand, or was on Mo or a compound.", "In all 26 whole reactions that were checked against tabulated enthalpies (of metal halides, carbonyls and RuO₄), all four methods put the way from the gaseous precursor to the film too far uphill, by a mean 1.6 to 1.9 eV a molecule (47% to 57% of the mean size). Their spread doesn't show this error, and how it's shared among the steps is unknown.", "A random 75 early fragments were searched again, about three times as hard and from another seed. In rev-vdW-DF2 that found a state over 0.1 eV lower (3% of a mean formation energy) in 6 of them, by at most 0.8 eV. The larger ones among them had had about 50 to 65 starts on PET-MAD, where later ones have 112."], "formation_energy_eV": {"reaction": "Ir(solid) + 6 CH4(g) → Ir(cyclo[CH2CHCHCHCHCH])* + 8.5 H2(g)", "rev-vdW-DF2": 5.77, "r²SCAN+rVV10": 6.39, "optB88-vdW": 5.72, "RPBE": 7.29, "range": "1.57 eV, 25% of their mean size (0.67 eV without RPBE)", "signs": "agree"}, "in_rev-vdW-DF2": {"bonded": "Ir to 3 Ir", "bonds_to_the_slab_Å": {"Ir1–Ir(s)": [2.51, 2.52, 2.74]}, "own_bonds_Å": {"Ir1–C2": 2.23, "Ir1–C4": 2.23, "C2–C4": 1.43, "Ir1–C6": 2.2, "C4–C6": 1.42, "C6–C8": 1.51, "Ir1–C11": 2.2, "C8–C11": 1.51, "Ir1–C13": 2.22, "C2–C13": 1.43, "C11–C13": 1.42}, "bader_charge_e": 0.36, "bader_charges_e": {"Ir1": 0.28, "C2": -0.08, "C4": -0.07, "C6": -0.07, "C8": 0.08, "C11": -0.07, "C13": -0.07}, "work_function_eV": {"clean": 5.75, "with_it": 4.32}, "d_band_centre_of_the_bonded_atoms_when_clean_eV": -2.13, "largest_move_of_a_slab_atom_Å": 0.11, "wavenumbers_cm-1": "35 41 58 73 91 129 257 314 316 321 419 538 553 558 778 838 839 876 901 915 932 956 989 1019 1075 1123 1127 1156 1270 1306 1379 1405 1419 1430 1465 2858 2997 3073 3074 3087 3090 3104", "poses_and_their_eV_above_it_on_the_structures_mesh": [["Ir to 3 Ir", 0.0], ["Ir to 3 Ir; C to 1 Ir (×3)", 0.02], ["Ir to 3 Ir", 0.03], ["Ir to 3 Ir; C to 1 Ir", 0.29]], "structure_Å": "Ir1 0.00 0.00 2.02; C2 -1.19 -0.57 3.82; H3 -2.16 -1.05 3.76; C4 -1.09 0.86 3.77; H5 -1.99 1.45 3.60; C6 0.21 1.43 3.68; H7 0.29 2.50 3.45; C8 1.40 0.71 4.28; H9 2.33 1.16 3.91; H10 1.42 0.73 5.39; C11 1.26 -0.69 3.70; H12 2.15 -1.28 3.49; C13 0.01 -1.36 3.78; H14 -0.07 -2.43 3.62; Ir(s) -0.27 1.53 0.04; Ir(s) 1.19 -0.97 0.04; Ir(s) -1.64 -0.93 0.04"}, "run_times": ["a search for a fragment's poses with the learned potential PET-MAD (110 atoms): 295 s on 16 vCPUs (AMD EPYC).", "relaxations with a learned potential, and not DFT (110 atoms): 14 s on one shared H100.", "rev-vdW-DF2 relaxation of a slab, 6 runs (96 to 110 atoms): 58 to 823 s each on 16 vCPUs (AMD EPYC).", "rev-vdW-DF2 single point on a slab, with a search for lower electronic states, 4 runs (96 to 110 atoms): 37 to 475 s each on 16 vCPUs (AMD EPYC).", "r²SCAN+rVV10 single point on a slab, with a search for lower electronic states, 2 runs (96 to 110 atoms): 251 to 276 s each on 16 vCPUs (AMD EPYC).", "optB88-vdW single point on a slab, with a search for lower electronic states, 2 runs (96 to 110 atoms): 70 s each on 16 vCPUs (AMD EPYC).", "RPBE single point on a slab, with a search for lower electronic states, 2 runs (96 to 110 atoms): 52 to 58 s each on 16 vCPUs (AMD EPYC).", "rev-vdW-DF2 force constants of an adsorbate by finite differences in the DFT code, 3 runs (110 atoms): 520 to 724 s each on 16 vCPUs (AMD EPYC)."]}